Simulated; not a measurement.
{"series": "Wet etching by H₂O₂, as an oxidant, with 1 further water molecule: M(OH)₂(H₂O)–AsH₂", "what_changes": "the element M", "about": "These values are gathered from the members' own records, and the series may have further members that aren't given here. A pair of members is compared in the methods that have both. The methods disagree on it if two put it in opposite orders, each by more than any stated margin, and it's otherwise too close to tell if one is within that margin. Signs are counted likewise. A percentage is null where the mean size is within the margin. Agreement between methods doesn't show that they're right.", "quantities": [{"quantity": "the free-energy barrier at 25 °C, in kJ/mol, as the largest rise from the separate reactants, their complex or an intermediate", "methods_and_checks": ["Each cluster is a free molecule, whose name gives the bond that breaks after a dash, or as atoms 1 and 2 of its SMILES, and one step's rate isn't a film's etch rate. The functionals' values are def2-TZVPD single points by PySCF 2.15.1, in SMD water unless another continuum is named, on B3LYP-D4's structures, which a learned potential proposed, and with B3LYP-D4's vibrations. Any CCSD(T) is Psi4 1.11's DLPNO, with MP2's correction to the basis limit and ωB97M-V's solvation. The separate reactants are the cluster alone, and the etchant with its waters, each at 1 mol/L but for water, which is pure. Every method's barrier is along the path whose top is the lowest found by ωB97M-V, though it may start from a minimum beside that path, and every method's highest free energy is on that same path, which needn't be the lowest by the other methods. These calculations missed their check against measurements. ωB97M-V's barriers are 13 kJ/mol (17%) off on average for molecules in water, and order 49 of 53 clearly different pairs rightly, but its differences are about as far off as the measured ones are large. Against films' etch rates it's 27 kJ/mol (30%) off for Si, Ge and their compounds, and 44 (54%) too low for metals' oxides. It orders only 24 of 35 clear pairs of films rightly, and wrongly makes nitride faster than silica in dilute HF, and Ge slower than Si in H₂O₂.", "A metal starts with at most four neighbours here, fewer than it has in many solids, and so may react far more easily than its film. Its levels include its uptake of water, which is taken to be fast, so they aren't like for like with a nonmetal's. It can take up only the case's own few waters, which it shares with any second metal, so it may still have too few.", "In our oxidations by peroxides, ωB97M-V is on average 14 kJ/mol (about 12% of the barrier) above CCSD(T) at 100 highest saddles whose O–O is over 1.7 Å, by up to 49, but on average level with it at 292 shorter ones. So a barrier with a long O–O is probably too high, and its choice between two mechanisms with unlike O–O lengths is unreliable.", "The products' complex is the lowest oxidised form that was found, which may lie further steps beyond the last saddle."], "members": [{"member": "Ga(OH)₂(H₂O)–AsH₂", "note": "Oxidation in several steps. Its record lists a doubt.", "ωB97M-V": 115.9, "PBE0-D3(BJ)": 98.1, "LC-ωPBE-D3(BJ)": 132.9, "ωB97M-V in C-PCM": 114.2}, {"member": "In(OH)₂(H₂O)–AsH₂", "note": "Oxidation in several steps.", "ωB97M-V": 120.3, "PBE0-D3(BJ)": 108.2, "r²SCAN-D4": 73.3, "LC-ωPBE-D3(BJ)": 138.4, "ωB97M-V in C-PCM": 128.9}]}, {"quantity": "the path's highest free energy above the separate reactants at 25 °C, in kJ/mol", "methods_and_checks": ["Each cluster is a free molecule, whose name gives the bond that breaks after a dash, or as atoms 1 and 2 of its SMILES, and one step's rate isn't a film's etch rate. The functionals' values are def2-TZVPD single points by PySCF 2.15.1, in SMD water unless another continuum is named, on B3LYP-D4's structures, which a learned potential proposed, and with B3LYP-D4's vibrations. Any CCSD(T) is Psi4 1.11's DLPNO, with MP2's correction to the basis limit and ωB97M-V's solvation. The separate reactants are the cluster alone, and the etchant with its waters, each at 1 mol/L but for water, which is pure. Every method's barrier is along the path whose top is the lowest found by ωB97M-V, though it may start from a minimum beside that path, and every method's highest free energy is on that same path, which needn't be the lowest by the other methods. These calculations missed their check against measurements. ωB97M-V's barriers are 13 kJ/mol (17%) off on average for molecules in water, and order 49 of 53 clearly different pairs rightly, but its differences are about as far off as the measured ones are large. Against films' etch rates it's 27 kJ/mol (30%) off for Si, Ge and their compounds, and 44 (54%) too low for metals' oxides. It orders only 24 of 35 clear pairs of films rightly, and wrongly makes nitride faster than silica in dilute HF, and Ge slower than Si in H₂O₂.", "A metal starts with at most four neighbours here, fewer than it has in many solids, and so may react far more easily than its film. Its levels include its uptake of water, which is taken to be fast, so they aren't like for like with a nonmetal's. It can take up only the case's own few waters, which it shares with any second metal, so it may still have too few.", "In our oxidations by peroxides, ωB97M-V is on average 14 kJ/mol (about 12% of the barrier) above CCSD(T) at 100 highest saddles whose O–O is over 1.7 Å, by up to 49, but on average level with it at 292 shorter ones. So a barrier with a long O–O is probably too high, and its choice between two mechanisms with unlike O–O lengths is unreliable.", "The products' complex is the lowest oxidised form that was found, which may lie further steps beyond the last saddle."], "members": [{"member": "Ga(OH)₂(H₂O)–AsH₂", "ωB97M-V": 115.9, "PBE0-D3(BJ)": 97.3, "LC-ωPBE-D3(BJ)": 132.9, "ωB97M-V in C-PCM": 114.2}, {"member": "In(OH)₂(H₂O)–AsH₂", "ωB97M-V": 118.7, "PBE0-D3(BJ)": 97.0, "r²SCAN-D4": 58.9, "LC-ωPBE-D3(BJ)": 137.4, "ωB97M-V in C-PCM": 118.1}]}, {"quantity": "the free energy of the whole reaction with the neutral reagent, between separate molecules with no explicit water at 25 °C, in kJ/mol", "methods_and_checks": ["Each cluster is a free molecule, whose name gives the bond that breaks after a dash, or as atoms 1 and 2 of its SMILES, and one step's rate isn't a film's etch rate. The functionals' values are def2-TZVPD single points by PySCF 2.15.1, in SMD water unless another continuum is named, on B3LYP-D4's structures, which a learned potential proposed, and with B3LYP-D4's vibrations. Any CCSD(T) is Psi4 1.11's DLPNO, with MP2's correction to the basis limit and ωB97M-V's solvation. The separate reactants are the cluster alone, and the etchant with its waters, each at 1 mol/L but for water, which is pure.", "Against eight measured equilibria, ωB97M-V's net reactions are 28 kJ/mol (109%) too favourable for the four in which HF replaces a borate's OH, and 6 (47%) off on average for the rest."], "members": [{"member": "Ga(OH)₂(H₂O)–AsH₂", "note": "The form of [OH][Ga]([OH])(<-[OH2])[O][AsH2] that is used has OH(As)(Ga) and OH(Ga) in place of the named form's O(As)(Ga) and OH₂(Ga), since none was found that is clearly lower by ωB97M-V.", "ωB97M-V": -310.3, "PBE0-D3(BJ)": -292.1, "r²SCAN-D4": -298.9, "LC-ωPBE-D3(BJ)": -309.0, "CCSD(T)": -316.4, "ωB97M-V in C-PCM": -293.4}, {"member": "In(OH)₂(H₂O)–AsH₂", "note": "The form of [OH][In]([OH])(<-[OH2])[O][AsH2] that is used has OH(As)(In) and OH(In) in place of the named form's O(As)(In) and OH₂(In), since none was found that is clearly lower by ωB97M-V.", "ωB97M-V": -264.9, "PBE0-D3(BJ)": -246.2, "r²SCAN-D4": -252.5, "LC-ωPBE-D3(BJ)": -268.7, "CCSD(T)": -273.3, "ωB97M-V in C-PCM": -247.3}], "agreement": {"margin": 4.0, "all methods": {"on_each_member's_sign": {"agree": 2, "disagree": 0}, "on_each_pair's_order": {"agree": 1, "disagree": 0}}, "PBE0-D3(BJ) against ωB97M-V": {"on_each_member's_sign": {"agree": 2, "disagree": 0}, "on_each_pair's_order": {"agree": 1, "disagree": 0}, "mean_difference": 18.4, "mean_absolute_difference_as_percent_of_the_mean_size": 6.4, "mean_absolute_difference_in_changes_between_members_as_percent_of_their_mean_size": 1.1}, "r²SCAN-D4 against ωB97M-V": {"on_each_member's_sign": {"agree": 2, "disagree": 0}, "on_each_pair's_order": {"agree": 1, "disagree": 0}, "mean_difference": 11.9, "mean_absolute_difference_as_percent_of_the_mean_size": 4.1, "mean_absolute_difference_in_changes_between_members_as_percent_of_their_mean_size": 2.2}, "LC-ωPBE-D3(BJ) against ωB97M-V": {"on_each_member's_sign": {"agree": 2, "disagree": 0}, "on_each_pair's_order": {"agree": 1, "disagree": 0}, "mean_difference": -1.25, "mean_absolute_difference_as_percent_of_the_mean_size": 0.9, "mean_absolute_difference_in_changes_between_members_as_percent_of_their_mean_size": 11.2}, "CCSD(T) against ωB97M-V": {"on_each_member's_sign": {"agree": 2, "disagree": 0}, "on_each_pair's_order": {"agree": 1, "disagree": 0}, "mean_difference": -7.25, "mean_absolute_difference_as_percent_of_the_mean_size": 2.5, "mean_absolute_difference_in_changes_between_members_as_percent_of_their_mean_size": 5.1}, "ωB97M-V in C-PCM against ωB97M-V": {"on_each_member's_sign": {"agree": 2, "disagree": 0}, "on_each_pair's_order": {"agree": 1, "disagree": 0}, "mean_difference": 17.2, "mean_absolute_difference_as_percent_of_the_mean_size": 6.0, "mean_absolute_difference_in_changes_between_members_as_percent_of_their_mean_size": 1.5}}}]}